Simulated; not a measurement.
{"material": "Al₀.₈₇₅Ga₀.₁₂₅N/AlN on AlN(0001)", "family": "junctions of wurtzite nitrides and oxides", "design": {"substrate": "AlN", "face": "0001", "first": "Al0.875Ga0.125N", "second": "AlN"}, "junction": "Al₀.₈₇₅Ga₀.₁₂₅N/AlN on AlN(0001)", "substrate": "AlN", "face": "0001", "method": "VASP. Each layer is strained to the substrate's lattice and relaxed in r²SCAN+rVV10. Its band edges are HSE06's, plus the shift that spin–orbit coupling gives the valence edge in r²SCAN. A superlattice of the two, relaxed in r²SCAN, lines them up. An alloy's conduction edge is the centre of its lowest unfolded valley.", "check_against_measurements": {"summary": "Against ten measured wurtzite junctions, all with GaN or ZnO as one side, changes in the barrier for holes were worse than predicting none. That comes from ScAlN on GaN, which missed a second-hand value (Jin et al., 2020, as quoted by Lonergan et al., 2026) by 0.79 eV. Our DFT code gives the same barrier within 0.01, and the cause is unchecked. Scandium was left out of these rules after that was seen. The other nine missed by 0.07 on average, where their measured barriers average only 0.11 and none is over 0.25, so they miss the bar too. Of four barriers for electrons, two came out at about half the measured value, and one at over twice it. Larger barriers are unchecked, and the gaps weren't scored.", "properties": {"barrier for electrons": {"bar": "missed, with only four measured junctions against the six needed, which were 0.18 eV off on barriers that average 0.33", "least_change_taken_as_resolved": "0.35 eV"}, "barrier for holes": {"bar": "missed, with an error in a change of 0.25 eV, or 0.09 without one junction with scandium, where predicting no change has 0.17 and the bar is half of that", "least_change_taken_as_resolved": "0.35 eV"}}, "failed": {"barrier for holes, counting one junction with scandium, which was then left out of the family": "an error in a change of 0.25 eV, against a bar of 0.09 and 0.17 for predicting no change"}}, "limits": "The atoms are at rest and the interfaces abrupt. Each layer is taken as coherent and uniform, whether or not it could be grown so. This method's gaps are mostly too small, by up to about 0.3 eV in cubic III–V compounds, 0.5 in cubic II–VI ones and 0.9 in ZnO, so it can close a narrow gap that is really open. On this polar face the layers' polarisation gives them fields. The barriers are the steps at the interfaces, without those. An alloy's small cell can split its top valence bands without any strain, which lifts its valence edge. The small cell also mixes the valleys, so the conduction edge can lie 0.3 eV above the cell's lowest level, and is then uncertain by about 0.1. The line-up is the mean over two cuts of the alloy's cell, of which the first is shown.", "definition": "A barrier is the step in energy that a carrier meets in passing from the first layer into the second, as the mean of the superlattice's two interfaces. For electrons it is the second layer's conduction edge less the first's, and for holes the first layer's valence edge less the second's.", "barriers_eV": {"HSE06": {"electrons": 0.272, "holes": 0.037}, "HSE06 with spin–orbit coupling": {"electrons": 0.272, "holes": 0.038}}, "alignment_as_calculated": "of type I, with both carriers in the first layer, though its smaller barrier is near enough to zero for the method's error to change the type", "fields_along_0001_in_the_superlattices_layers_MV_per_cm": [-1.3, 1.1], "first_layer": {"material": "Al0.875Ga0.125N", "cell": "one special quasirandom structure of 32 atoms", "unstrained_a_by_Vegards_law_A": 3.112, "mean_strain_in_plane_percent": -0.32, "strain_along_growth_axis_percent": 0.25, "mean_tensile_stress_in_plane_GPa": -1.5, "mean_bond_lengths_A": {"Al–N": 1.886, "Ga–N": 1.937}, "band_gap_eV": {"HSE06": 5.328, "HSE06 with spin–orbit coupling": 5.327}, "HSE06_valleys_above_conduction_edge_eV": {"Γ": [0.0], "U": [0.86, 0.86, 0.86], "K": [1.01], "M": [1.7, 1.74, 1.7]}, "r2SCAN_splitting_of_top_two_valence_bands_by_strain_and_the_cells_low_symmetry_eV": 0.08, "structure_before_relaxing": {"cell_A": [[6.204, 0.0, 0.0], [-3.102, 5.373, 0.0], [0.0, 0.0, 10.011]], "symbols": ["Al", "N", "Al", "N", "Al", "N", "Al", "N", "Al", "N", "Al", "N", "Al", "N", "Al", "N", "Al", "N", "Al", "N", "Al", "N", "Ga", "N", "Al", "N", "Al", "N", "Ga", "N", "Al", "N"], "positions_A": [[-0.0, 1.791, 1.251], [-0.0, 1.791, 3.129], [1.551, 0.895, 3.754], [1.551, 0.895, 0.626], [-0.0, 1.791, 6.257], [-0.0, 1.791, 8.134], [1.551, 0.895, 8.76], [1.551, 0.895, 5.631], [-1.551, 4.477, 1.251], [-1.551, 4.477, 3.129], [-0.0, 3.582, 3.754], [-0.0, 3.582, 0.626], [-1.551, 4.477, 6.257], [-1.551, 4.477, 8.134], [-0.0, 3.582, 8.76], [-0.0, 3.582, 5.631], [3.102, 1.791, 1.251], [3.102, 1.791, 3.129], [4.653, 0.895, 3.754], [4.653, 0.895, 0.626], [3.102, 1.791, 6.257], [3.102, 1.791, 8.134], [4.653, 0.895, 8.76], [4.653, 0.895, 5.631], [1.551, 4.477, 1.251], [1.551, 4.477, 3.129], [3.102, 3.582, 3.754], [3.102, 3.582, 0.626], [1.551, 4.477, 6.257], [1.551, 4.477, 8.134], [3.102, 3.582, 8.76], [3.102, 3.582, 5.631]]}, "structure_after_relaxing": {"cell_A": [[6.204, 0.0, 0.0], [-3.102, 5.373, 0.0], [0.0, 0.0, 10.017]], "symbols": ["Al", "N", "Al", "N", "Al", "N", "Al", "N", "Al", "N", "Al", "N", "Al", "N", "Al", "N", "Al", "N", "Al", "N", "Al", "N", "Ga", "N", "Al", "N", "Al", "N", "Ga", "N", "Al", "N"], "positions_A": [[0.008, 1.793, 1.251], [0.006, 1.791, 3.143], [1.551, 0.893, 3.743], [1.551, 0.896, 0.635], [0.003, 1.792, 6.236], [0.034, 1.812, 8.132], [1.551, 0.895, 8.751], [1.551, 0.892, 5.644], [-1.551, 4.479, 1.239], [-1.551, 4.481, 3.133], [-0.004, 3.581, 3.732], [-0.002, 3.58, 0.645], [-1.551, 4.478, 6.247], [-1.551, 4.477, 8.154], [-0.007, 3.579, 8.763], [-0.037, 3.564, 5.622], [3.094, 1.793, 1.251], [3.096, 1.791, 3.143], [4.653, 0.898, 3.729], [4.653, 0.898, 0.707], [3.099, 1.792, 6.236], [3.068, 1.812, 8.132], [4.653, 0.904, 8.773], [4.653, 0.935, 5.626], [1.551, 4.47, 1.249], [1.551, 4.474, 3.148], [3.106, 3.581, 3.732], [3.104, 3.58, 0.645], [1.551, 4.475, 6.242], [1.551, 4.44, 8.191], [3.109, 3.579, 8.763], [3.139, 3.564, 5.622]]}}, "second_layer": {"material": "AlN", "cell": "four atoms", "unstrained_a_by_Vegards_law_A": 3.102, "mean_strain_in_plane_percent": 0.0, "strain_along_growth_axis_percent": 0.0, "mean_tensile_stress_in_plane_GPa": 0.0, "mean_bond_lengths_A": {"Al–N": 1.888}, "band_gap_eV": {"HSE06": 5.637, "HSE06 with spin–orbit coupling": 5.636}, "HSE06_valleys_above_conduction_edge_eV": {"Γ": [-0.0], "U": [0.67, 0.67, 0.67], "K": [0.71], "M": [1.55, 1.55, 1.55]}, "r2SCAN_splitting_of_top_two_valence_bands_eV": 0.223, "structure_before_relaxing": {"cell_A": [[3.102, 0.0, 0.0], [-1.551, 2.686, 0.0], [0.0, 0.0, 4.97]], "symbols": ["Al", "N", "Al", "N"], "positions_A": [[-0.0, 1.791, 1.242], [-0.0, 1.791, 3.106], [1.551, 0.895, 3.728], [1.551, 0.895, 0.621]]}, "structure_after_relaxing": {"cell_A": [[3.102, 0.0, 0.0], [-1.551, 2.686, 0.0], [0.0, 0.0, 4.97]], "symbols": ["Al", "N", "Al", "N"], "positions_A": [[0.0, 1.791, 1.226], [-0.0, 1.791, 3.123], [1.551, 0.895, 3.711], [1.551, 0.895, 0.638]]}}, "superlattice_before_relaxing": {"cell_A": [[6.204, 0.0, 0.0], [-3.102, 5.373, 0.0], [0.0, 0.0, 29.936]], "symbols": ["Al", "N", "Al", "N", "Al", "N", "Al", "N", "Al", "N", "Al", "N", "Al", "N", "Al", "N", "Al", "N", "Al", "N", "Al", "N", "Ga", "N", "Al", "N", "Al", "N", "Ga", "N", "Al", "N", "Al", "N", "Al", "N", "Al", "N", "Al", "N", "Al", "N", "Al", "N", "Al", "N", "Al", "N", "Al", "N", "Al", "N", "Al", "N", "Al", "N", "Al", "N", "Al", "N", "Al", "N", "Al", "N", "Al", "N", "Al", "N", "Al", "N", "Al", "N", "Al", "N", "Al", "N", "Al", "N", "Al", "N", "Al", "N", "Al", "N", "Al", "N", "Al", "N", "Al", "N", "Al", "N", "Al", "N", "Al", "N"], "positions_A": [[0.008, 1.793, 1.251], [0.006, 1.791, 3.143], [1.551, 0.893, 3.743], [1.551, 0.896, 0.635], [0.003, 1.792, 6.236], [0.034, 1.812, 8.132], [1.551, 0.895, 8.751], [1.551, 0.892, 5.644], [-1.551, 4.479, 1.239], [-1.551, 4.481, 3.133], [-0.004, 3.581, 3.732], [-0.002, 3.58, 0.645], [-1.551, 4.478, 6.247], [-1.551, 4.477, 8.154], [-0.007, 3.579, 8.763], [-0.037, 3.564, 5.622], [3.094, 1.793, 1.251], [3.096, 1.791, 3.143], [4.653, 0.898, 3.729], [4.653, 0.898, 0.707], [3.099, 1.792, 6.236], [3.068, 1.812, 8.132], [4.653, 0.904, 8.773], [4.653, 0.935, 5.626], [1.551, 4.47, 1.249], [1.551, 4.474, 3.148], [3.106, 3.581, 3.732], [3.104, 3.58, 0.645], [1.551, 4.475, 6.242], [1.551, 4.44, 8.191], [3.109, 3.579, 8.763], [3.139, 3.564, 5.622], [0.008, 1.793, 11.269], [0.006, 1.791, 13.161], [1.551, 0.893, 13.761], [1.551, 0.896, 10.652], [-1.551, 4.479, 11.256], [-1.551, 4.481, 13.151], [-0.004, 3.581, 13.75], [-0.002, 3.58, 10.662], [3.094, 1.793, 11.269], [3.096, 1.791, 13.161], [4.653, 0.898, 13.746], [4.653, 0.898, 10.724], [1.551, 4.47, 11.266], [1.551, 4.474, 13.165], [3.106, 3.581, 13.75], [3.104, 3.58, 10.662], [-0.0, 1.791, 16.252], [-0.0, 1.791, 18.149], [1.551, 0.895, 18.737], [1.551, 0.895, 15.664], [-0.0, 1.791, 21.222], [-0.0, 1.791, 23.119], [1.551, 0.895, 23.707], [1.551, 0.895, 20.634], [-0.0, 1.791, 26.192], [-0.0, 1.791, 28.089], [1.551, 0.895, 28.677], [1.551, 0.895, 25.604], [-1.551, 4.477, 16.252], [-1.551, 4.477, 18.149], [-0.0, 3.582, 18.737], [-0.0, 3.582, 15.664], [-1.551, 4.477, 21.222], [-1.551, 4.477, 23.119], [-0.0, 3.582, 23.707], [-0.0, 3.582, 20.634], [-1.551, 4.477, 26.192], [-1.551, 4.477, 28.089], [-0.0, 3.582, 28.677], [-0.0, 3.582, 25.604], [3.102, 1.791, 16.252], [3.102, 1.791, 18.149], [4.653, 0.895, 18.737], [4.653, 0.895, 15.664], [3.102, 1.791, 21.222], [3.102, 1.791, 23.119], [4.653, 0.895, 23.707], [4.653, 0.895, 20.634], [3.102, 1.791, 26.192], [3.102, 1.791, 28.089], [4.653, 0.895, 28.677], [4.653, 0.895, 25.604], [1.551, 4.477, 16.252], [1.551, 4.477, 18.149], [3.102, 3.582, 18.737], [3.102, 3.582, 15.664], [1.551, 4.477, 21.222], [1.551, 4.477, 23.119], [3.102, 3.582, 23.707], [3.102, 3.582, 20.634], [1.551, 4.477, 26.192], [1.551, 4.477, 28.089], [3.102, 3.582, 28.677], [3.102, 3.582, 25.604]]}, "superlattice_after_relaxing": {"cell_A": [[6.204, 0.0, 0.0], [-3.102, 5.373, 0.0], [0.0, 0.0, 29.936]], "symbols": ["Al", "N", "Al", "N", "Al", "N", "Al", "N", "Al", "N", "Al", "N", "Al", "N", "Al", "N", "Al", "N", "Al", "N", "Al", "N", "Ga", "N", "Al", "N", "Al", "N", "Ga", "N", "Al", "N", "Al", "N", "Al", "N", "Al", "N", "Al", "N", "Al", "N", "Al", "N", "Al", "N", "Al", "N", "Al", "N", "Al", "N", "Al", "N", "Al", "N", "Al", "N", "Al", "N", "Al", "N", "Al", "N", "Al", "N", "Al", "N", "Al", "N", "Al", "N", "Al", "N", "Al", "N", "Al", "N", "Al", "N", "Al", "N", "Al", "N", "Al", "N", "Al", "N", "Al", "N", "Al", "N", "Al", "N", "Al", "N"], "positions_A": [[0.001, 1.79, 1.237], [0.002, 1.79, 3.135], [1.551, 0.894, 3.732], [1.551, 0.896, 0.643], [0.004, 1.792, 6.231], [0.035, 1.812, 8.131], [1.551, 0.895, 8.752], [1.551, 0.893, 5.637], [-1.551, 4.479, 1.236], [-1.551, 4.48, 3.131], [-0.004, 3.581, 3.724], [0.001, 3.582, 0.647], [-1.551, 4.478, 6.241], [-1.551, 4.477, 8.153], [-0.008, 3.579, 8.764], [-0.037, 3.563, 5.618], [3.101, 1.79, 1.237], [3.1, 1.79, 3.135], [4.653, 0.899, 3.728], [4.653, 0.895, 0.648], [3.098, 1.792, 6.231], [3.067, 1.812, 8.131], [4.653, 0.905, 8.768], [4.653, 0.935, 5.626], [1.551, 4.478, 1.241], [1.551, 4.478, 3.142], [3.106, 3.581, 3.724], [3.101, 3.582, 0.647], [1.551, 4.474, 6.242], [1.551, 4.439, 8.195], [3.11, 3.579, 8.764], [3.139, 3.563, 5.618], [0.007, 1.793, 11.273], [0.004, 1.792, 13.169], [1.551, 0.894, 13.762], [1.551, 0.896, 10.659], [-1.551, 4.478, 11.262], [-1.551, 4.478, 13.162], [-0.0, 3.582, 13.76], [-0.003, 3.579, 10.666], [3.095, 1.793, 11.273], [3.098, 1.792, 13.169], [4.653, 0.895, 13.753], [4.653, 0.898, 10.726], [1.551, 4.47, 11.266], [1.551, 4.473, 13.166], [3.102, 3.582, 13.76], [3.105, 3.579, 10.666], [-0.001, 1.791, 16.247], [-0.0, 1.791, 18.145], [1.551, 0.896, 18.737], [1.551, 0.894, 15.658], [0.0, 1.791, 21.225], [0.0, 1.791, 23.122], [1.551, 0.895, 23.712], [1.551, 0.895, 20.634], [-0.0, 1.791, 26.198], [-0.001, 1.791, 28.095], [1.551, 0.896, 28.685], [1.551, 0.896, 25.609], [-1.551, 4.477, 16.25], [-1.551, 4.477, 18.147], [0.0, 3.582, 18.737], [-0.001, 3.582, 15.657], [-1.551, 4.477, 21.225], [-1.551, 4.477, 23.122], [0.0, 3.582, 23.712], [0.0, 3.582, 20.634], [-1.551, 4.477, 26.199], [-1.551, 4.477, 28.095], [0.0, 3.582, 28.687], [0.0, 3.582, 25.608], [3.103, 1.791, 16.247], [3.102, 1.791, 18.145], [4.653, 0.895, 18.737], [4.653, 0.895, 15.653], [3.102, 1.791, 21.225], [3.102, 1.791, 23.122], [4.653, 0.895, 23.712], [4.653, 0.895, 20.634], [3.102, 1.791, 26.198], [3.103, 1.791, 28.095], [4.653, 0.895, 28.686], [4.653, 0.895, 25.608], [1.551, 4.478, 16.247], [1.551, 4.477, 18.145], [3.102, 3.582, 18.737], [3.103, 3.582, 15.657], [1.551, 4.477, 21.225], [1.551, 4.477, 23.121], [3.102, 3.582, 23.712], [3.102, 3.582, 20.634], [1.551, 4.477, 26.198], [1.551, 4.478, 28.095], [3.102, 3.582, 28.687], [3.102, 3.582, 25.608]]}, "run_times": ["r²SCAN+rVV10 relaxation of a strained layer in VASP, 2 runs (4 to 32 atoms): 98 to 736 s each on 16 vCPUs (AMD EPYC, Intel Xeon).", "r²SCAN and HSE06 levels of a strained layer in VASP, 2 runs (4 to 32 atoms): 66 to 827 s each on 16 vCPUs (AMD EPYC, Intel Xeon).", "r²SCAN levels of a strained layer, without and with spin–orbit coupling, in VASP, 2 runs (4 to 32 atoms): 37 to 411 s each on 16 vCPUs (Intel Xeon).", "r²SCAN relaxation of the superlattice in VASP, 2 runs (96 atoms): 455 to 640 s each on 60 vCPUs (AMD EPYC, Intel Xeon)."]}